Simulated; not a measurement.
{"formula": "AgMgGaSe3", "space_group": "Cm", "property": "surface energy and band edges", "of": {"face": "(0 1 0)", "termination": "AgMgGaSe3, with AgMgGaSe3 at 2.02 Å beneath it as cut"}, "method": {"name": "r²SCAN+rVV10 on a slab, with HSE06 for the band edges that are marked so", "program": "dft", "known_error": "In our tests on ten faces, ionisation energies were on average 0.4 eV off in HSE06 and 0.8 in r²SCAN, and up to 1.1 and 1.7 too low (MgO), and seven faces' affinities 0.3 and 0.4 eV off on average, and up to 0.9 and 1.2; the surface energy is untested."}, "notes": ["The cut breaks 2.7 Ag–Se (2.63 Å), 2.7 Ga–Se (2.49 Å) and 2.7 Mg–Se (2.54 Å) bonds per nm², for the two new faces together.", "The slab is bare and stoichiometric. A learned potential (PET-OMat) chose its cut and starting positions, from which r²SCAN+rVV10 relaxed it, with its middle held. A reconstruction may have been missed.", "The remaining notes are on the crystal's structure and ground state.", "r²SCAN+rVV10 puts Cu's and Ag's filled d levels too high, so such a compound's gap is typically 0.6 to 1.1 eV too narrow, and can close."], "structure": {"cell": {"a": 13.7, "b": 4.051, "c": 6.013, "beta": 115.65}, "sites": [["Ag", "2a", 0, 0, 0], ["Mg", "2a", 0.3271, 0, 0.3167], ["Ga", "2a", 0.6588, 0, 0.6695], ["Se", "2a", 0.1665, 0, 0.4377], ["Se", "2a", 0.4977, 0, 0.7179], ["Se", "2a", 0.8182, 0, 0.0538]], "relaxed_in": "r²SCAN+rVV10", "starting_structure": "a calculated one, made by putting other elements into a structure from the Materials Project or the Crystallography Open Database and relaxing it with the learned potential PET-OMat", "slab": {"atoms": 54, "thickness_A": 18.2, "surface_cell": {"a": 6.01, "b": 12.35, "gamma": 89.6}}}, "values": {"surface_energy_J_per_m2": 0.46, "ionisation_energy_eV": 5.34, "electron_affinity_eV": 4.6, "ionisation_energy_hse06_eV": 5.7, "electron_affinity_hse06_eV": 4.4, "gap_at_face_eV": 0.74, "tensile_surface_stress_averaged_over_directions_N_per_m": 0.6, "outer_atoms_move_out_from_slab_middle_A": {"Se": {"least": -0.02, "greatest": 0.54}, "Ga": -0.52, "Mg": -0.45, "Ag": -0.68}}, "ground_state": {"method": "r²SCAN+rVV10", "program": "dft", "energy_above_hull_meV_per_atom": 37, "magnetic_order": "none"}, "run_times": {"this_property": ["The learned potential PET-OMat, first guess at the structure, which DFT may not use (6 atoms): 9 s on 4 vCPUs (AMD EPYC).", "The learned potential PET-OMat, screening and relaxations of candidate slabs, 5 runs (at most 128 atoms): from 34 s (1 face) to 3.2 min (15 faces) on 16 vCPUs, summing to 6.1 min.", "r²SCAN+rVV10 relaxation in a fixed cell (36 atoms, 8 k-points, cell with vacuum, 7 steps): 3.7 min on 4 vCPUs (Intel Xeon Platinum 8488C).", "r²SCAN+rVV10 relaxation in a fixed cell (54 atoms, 8 k-points, cell with vacuum, 5 steps): 85 s on 16 vCPUs (AMD EPYC).", "r²SCAN+rVV10 single point, 7 runs: from 14 s (6 atoms, 204 k-points) to 2.3 min (36 atoms, 15 k-points, cell with vacuum) on 4 vCPUs, summing to 5.5 min.", "r²SCAN+rVV10 single point, 15 runs: from 13 s (12 atoms, 112 k-points) to 3.0 min (48 atoms, 56 k-points, cell with vacuum) on 16 vCPUs (AMD EPYC), summing to 17 min.", "r²SCAN+rVV10 single point with band energies (54 atoms, 15 k-points, bands at 17 k-points, cell with vacuum): 2.3 min on 16 vCPUs (AMD EPYC).", "r²SCAN+rVV10 single point with band energies, 2 runs (6 atoms, 135 k-points, bands at 1 k-point): 16 s each on 4 vCPUs (AMD EPYC).", "HSE06 single point with band energies (6 atoms, 135 k-points, bands at 1 k-point): 48 s on 16 vCPUs (AMD EPYC).", "HSE06 single point (36 atoms, 6 k-points, cell with vacuum): 19 min on 16 vCPUs (AMD EPYC).", "Together these used 13 vCPU-hours.", "These runs were for 6 cuts of its faces together."]}}